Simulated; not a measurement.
{"formula": "CaIn2UTe4", "space_group": "P2/m", "property": "band gap", "method": {"name": "HSE06, without phonons or spin–orbit coupling", "program": "dft", "known_error": "In our tests HSE06 left no gap in two magnets that are measured to have one of about 1 eV or more."}, "notes": ["The calculation keeps the crystal's symmetry, so it could miss a gap that needs orbitals or charges to order, or atoms to pair.", "The remaining notes are on the crystal's structure and ground state.", "A partly filled 5f shell has several states in r²SCAN, and a calculation can end in one that is up to 0.1 eV per atom above the lowest, with another gap and another ranking of the magnetic orders. In our tests, r²SCAN's volumes for metals with moments on uranium ran from 4% too small to 7% too large.", "DFT can miss strong correlation in the 5f bands of uranium, so the real states at the Fermi level may be quite different.", "r²SCAN+rVV10 can give a metal moments that are too large, or that the real one lacks, and can choose the wrong order."], "caution": "The crystal's structure or ground state is in some doubt; see the notes after the results.", "values": {"band_gap_eV": 0.0}, "structure": {"cell": {"a": 7.656, "b": 4.447, "c": 8.312, "beta": 107.64}, "sites": [["Ca", "1a", 0, 0, 0], ["In", "1f", 0, 0.5, 0.5], ["In", "1g", 0.5, 0, 0.5], ["U", "1e", 0.5, 0.5, 0], ["Te", "2m", 0.2671, 0, 0.7725], ["Te", "2n", 0.2524, 0.5, 0.2288]], "relaxed_in": "r²SCAN+rVV10", "starting_structure": "a calculated one from the Alexandria database"}, "ground_state": {"method": "r²SCAN+rVV10", "program": "dft", "energy_above_hull_meV_per_atom": 92, "band_gap_eV": 0.0, "band_gap_with_spin_orbit_eV": 0.0, "magnetic_order": "ferromagnetic", "kind_of_order_is_decided_in_this_method": false}, "notes_on_the_results": {"notes": ["It isn't counted as a half-metal in HSE06: the majority spin has a gap of 0.33 eV, but the Fermi level lies at or beyond its upper edge.", "The remaining notes are on the crystal's structure and ground state.", "The ground state's moments on uranium are the spins alone, without the orbital moments that spin–orbit coupling brings. The real moments on uranium, and their order, may be quite different, and in many such metals they vanish.", "The magnetic order is undecided, since the runs disagree on how the lowest states rank."]}, "run_times": {"this_property": ["HSE06 single point with band energies, 2 runs (8 atoms, 54 k-points, bands at 9 k-points, spin-polarised): 12 to 19 min each on 16 vCPUs (Intel Xeon).", "PBEsol+U single point, with its SCF unconverged (8 atoms, 12 k-points, spin-polarised): 37 s on 4 vCPUs (Intel Xeon).", "PBEsol+U single point, 3 runs (8 atoms, 12 k-points, spin-polarised): 9 s to 2.6 min each on 4 vCPUs (Intel Xeon), summing to 2.9 min.", "PBEsol+U search for the lowest filling of the orbitals (8 atoms, 12 k-points, spin-polarised, light settings): 2.3 min on 4 vCPUs (Intel Xeon).", "Together these used 8.6 vCPU-hours."]}}